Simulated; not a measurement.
{"material": "amorphous Si₅₃Al₄₇ oxynitride with 29% N", "family": "silicate glasses and oxynitrides", "design": {"base": "Si", "second": "Al", "second_percent": 47, "third": null, "third_percent": 0, "fourth": null, "fourth_percent": 0, "nitrogen": 29}, "nominal_atomic_percent": {"Al": 18.49, "N": 17.59, "O": 43.06, "Si": 20.85}, "method": "The learned potential PET-MAD-S 1.6 cooled 6 melts of about 100 atoms (starting temperature 3700 to 4200 K) at 82 to 93 K/ps, with its pressure corrected to DFT's, to 45% of their starting temperature, and then to 300 K in a few ps. r²SCAN+rVV10 then relaxed each glass's atoms and volume at 0 K. Springs kept the hot anions from pairing. So fast a quench leaves more disorder than a real glass has, and the composition may really crystallise or unmix. VASP then calculated the cells in r²SCAN+rVV10 at one k-point, without spin. A cell counts as relaxed if no force is over 0.15 eV/Å. A learned potential proposes how the ions follow a strain or a field, and directions in which it slides are pinned. That can leave one cell's modulus a fifth too high. The moduli are Voigt's averages, an upper bound. Neighbours are counted within 1.32 times the cation's usual distance to its three nearest anions, and their means are over the cations. The mean bond length averages each kind of bond's median. The formation energy is from the elements' crystals and molecules, whose runs had their own cutoff and k-meshes, with no correction. The electrons' responses are plain r²SCAN's. The spectrum is of independent electrons on a finer mesh, with the empty bands raised by HSE06's shift. Tauc's line is fitted where α is 30,000 to 200,000 per cm, and no gap is given where it ends well below the cells' lowest transitions. The index is at 633 nm, from ε∞ in a finite field, with that spectrum's dispersion.", "check_against_measurements": {"summary": "Against measurements on dense films and bulk glasses of oxides and oxynitrides, this method's mean error, and its root-mean-square error in a change, were: density 1% low and 5% (45 cases); Young's modulus 18% low and 21% (29 cases); index 1% high and 3% (34 cases); dielectric constant κ 3% low and 37% (76 cases); Tauc gap 13% low and 23% (31 cases, and 1 with no value). Over amorphous materials of all sorts, they were 1% high and 2% for 50 bond lengths, and 1% high and 13% for 53 coordination numbers. No formation energy or thermal conductivity was compared.", "properties": {"density": {"bar": "met", "least_change_taken_as_resolved": "12%"}, "Young's modulus": {"bar": "missed, with an error in a change of 21% (23% among films), against a bar of 11% and 64% for predicting no change", "least_change_taken_as_resolved": "26%"}, "refractive index": {"bar": "missed, with an error in a change of 4.1% among films, against a bar of 3.5% and 19% for predicting no change", "least_change_taken_as_resolved": "7%"}, "dielectric constant κ": {"bar": "missed, with an error in a change of 37% (45% among films), against a bar of 15% and 90% for predicting no change", "least_change_taken_as_resolved": "45%"}, "Tauc gap": {"bar": "missed, with an error in a change of 23%, against a bar of 9% and 39% for predicting no change", "least_change_taken_as_resolved": "26%"}, "mean bond length": {"bar": "missed, with an error in a change of 2.7% among films, against a bar of 2% and 22% for predicting no change", "least_change_taken_as_resolved": "4%"}, "mean coordination number": {"bar": "missed, with an error in a change of 13% (15% among films), against a bar of 10% and 69% for predicting no change", "least_change_taken_as_resolved": "17%"}}}, "density_g_per_cm3": {"mean": 2.911, "standard_error": 0.026, "cells": 6}, "youngs_modulus_gpa": {"mean": 143.968, "standard_error": 4.376, "cells": 6}, "refractive_index": {"mean": 1.729, "standard_error": 0.006, "cells": 4}, "static_dielectric_constant": {"mean": 7.339, "standard_error": 0.113, "cells": 4}, "tauc_gap_ev": {"mean": 5.332, "standard_error": 0.151, "cells": 4}, "mean_coordination": {"mean": 4.157, "standard_error": 0.012, "cells": 6}, "mean_bond_length_angstrom": {"mean": 1.754, "standard_error": 0.001, "cells": 6}, "formation_energy_ev_per_atom": {"mean": -2.452, "standard_error": 0.011, "cells": 6}, "reuss_lower_bound_on_youngs_modulus_gpa": 126.391, "neighbours": {"Al": {"N": {"number": 1.396, "median_distance_angstrom": 1.872}, "O": {"number": 2.928, "median_distance_angstrom": 1.831}}, "N": {"Al": {"number": 1.476, "median_distance_angstrom": 1.872}, "Si": {"number": 1.762, "median_distance_angstrom": 1.712}}, "O": {"Al": {"number": 1.265, "median_distance_angstrom": 1.831}, "Si": {"number": 1.214, "median_distance_angstrom": 1.641}}, "Si": {"N": {"number": 1.492, "median_distance_angstrom": 1.712}, "O": {"number": 2.516, "median_distance_angstrom": 1.641}}}, "spectrum": {"note": "Near and below the gap it includes the defect states that so fast a quench leaves.", "photon_energy_ev": [4.3, 4.8, 5.3, 5.8, 6.3, 6.8, 7.3, 7.8, 8.3], "epsilon_2": [0.006, 0.011, 0.032, 0.099, 0.246, 0.384, 0.647, 1.0, 1.382]}, "notes_on_the_results": {"remarks": ["HSE06's highest filled and lowest empty levels at Γ, which may be a defect's, lie 4.70, 4.45, 4.29, 4.20 eV apart in the cells. It puts the six levels on each side of the gap 0.99 eV further apart, on average, than r²SCAN does.", "Tauc's line is fitted to the cells' mean r²SCAN spectrum of independent electrons, raised by that much, where α is 30,000 to 200,000 cm⁻¹. α first reaches 10,000 cm⁻¹ at 5.60 eV and 100,000 cm⁻¹ at 7.15 eV.", "The cells' own indices are 1.738, 1.712, 1.737, 1.729, and those cells' mean density is 2.890 g/cm³."]}, "run_times": ["melt and quench on the learned potential PET-MAD-S 1.6 (with VASP's single points, to correct its pressure), 6 runs (99 to 102 atoms): 6,686 to 7,629 s each on 4 vCPUs (AMD EPYC).", "r²SCAN+rVV10 relaxation in VASP, 6 runs (99 to 102 atoms): 196 to 326 s each on 16 vCPUs (AMD EPYC, Intel Xeon).", "r²SCAN response to a field in VASP, 4 runs (99 to 102 atoms): 587 to 1,181 s each on 16 vCPUs (AMD EPYC, Intel Xeon).", "r²SCAN+rVV10 force constants in VASP, 4 runs (99 to 102 atoms): 426 to 818 s each on 16 vCPUs (AMD EPYC, Intel Xeon).", "r²SCAN+rVV10 elastic constants in VASP, 6 runs (99 to 102 atoms): 581 to 1,021 s each on 16 vCPUs (AMD EPYC).", "HSE06 levels in VASP, 4 runs (99 to 102 atoms): 116 to 159 s each on 16 vCPUs (AMD EPYC).", "r²SCAN optical spectrum in VASP, 4 runs (99 to 102 atoms): 412 to 626 s each on 16 vCPUs (AMD EPYC, Intel Xeon)."]}